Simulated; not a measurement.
{"formula": "Ba8AgBi5", "space_group": "I-4", "property": "surface energy and band edges", "of": {"face": "(1 0 0)", "terminations": ["half a plane of Ba, with Bi at 0.57 Å beneath it as cut", "half a plane of Ba, with AgBi at 0.78 Å beneath it as cut"]}, "method": {"name": "r²SCAN+rVV10 on a slab, with HSE06 for the band edges that are marked so", "program": "dft", "known_error": "We haven't tested such a face's values against measurement."}, "notes": ["The cut leaves half of one plane on each side, and a face that ends in a whole plane can have very different values.", "The slab's two sides differ, so its energy and stress are their means, and any pair of numbers is in the order of the terminations.", "The slab is bare and stoichiometric. A learned potential (PET-OMat) chose its cut and starting positions, from which r²SCAN+rVV10 relaxed it, with its middle held. A reconstruction may have been missed.", "The remaining notes are on the crystal's structure and ground state.", "The ground state's two gaps alone don't show whether spin–orbit coupling has inverted the bands.", "With spin–orbit coupling a gap in r²SCAN+rVV10 is usually too narrow, unless the bands are inverted, so it needn't be nearer the real one than the gap without."], "caution": "Some of these results are doubtful; see the notes after them.", "structure": {"cell": {"a": 10.583, "c": 10.557}, "sites": [["Ba", "8g", 0.0741, 0.1823, 0.312], ["Ba", "8g", 0.0751, 0.3301, 0.9492], ["Ag", "2a", 0, 0, 0], ["Bi", "2c", 0, 0.5, 0.25], ["Bi", "8g", 0.1294, 0.2515, 0.6296]], "relaxed_in": "r²SCAN+rVV10", "starting_structure": "a calculated one from the Alexandria database", "slab": {"atoms": 42, "thickness_A": 15.9, "surface_cell": {"a": 10.56, "b": 10.58, "gamma": 90.0}}}, "values": {"mean_surface_energy_J_per_m2": 0.56, "ionisation_energy_eV": null, "electron_affinity_eV": null, "mean_tensile_surface_stress_averaged_over_directions_N_per_m": 0.1, "outer_atoms_move_out_from_slab_middle_A": [{"Ba": -0.18}, {"Ba": -0.74}]}, "ground_state": {"method": "r²SCAN+rVV10", "program": "dft", "energy_above_hull_meV_per_atom": 1, "magnetic_order": "none"}, "notes_on_the_results": {"notes": ["Once relaxed, the slab seems to have an electric field inside, which tilts its levels from one face to the other. So its levels are unreliable, and aren't given as values.", "Relaxing forms new Ba–Bi bonds of 3.73 Å in place of severed ones.", "It moves Ba atoms by up to 2.2 Å, so the values are of a face that has rearranged, and may no longer end as it was cut.", "The cut breaks 11.6 Ba–Bi (3.48 to 3.85 Å) and 2.7 Ba–Ag (3.62 to 3.90 Å) bonds per nm², besides 4.5 Ba–Ba (3.93 to 4.16 Å) contacts, for the two new faces together.", "The values leave out spin–orbit coupling, which takes the crystal's gap from 0.90 to 0.58 eV, and can move both band edges. If it inverts the bands, the real face may have states that cross the gap.", "Another cut of this face gives 0.61 J/m².", "Another cut of this face, which the learned potential puts about as low or lower, wasn't calculated to the end or failed a check.", "The remaining notes are on the crystal's structure and ground state.", "At its size, the gap in r²SCAN+rVV10 is typically 20 to 40% too narrow, by our tests, and can be under half the real one."]}, "run_times": {"this_property": ["The learned potential PET-OMat, first guess at the structure, which DFT may not use (14 atoms): 10 s on 4 vCPUs (AMD EPYC).", "The learned potential PET-OMat, screening and relaxations of candidate slabs, 4 runs (at most 128 atoms): from 70 s (1 face) to 7.3 min (12 faces) on 16 vCPUs, summing to 11 min.", "r²SCAN+rVV10 single point, 32 runs: from 16 s (28 atoms, 4 k-points, cell with vacuum) to 4.3 min (42 atoms, 36 k-points, cell with vacuum) on 16 vCPUs, summing to 45 min.", "r²SCAN+rVV10 single point, 2 runs (14 atoms, 63 k-points): 2.0 to 2.3 min each on 4 vCPUs (Intel Xeon).", "r²SCAN+rVV10 relaxation in a fixed cell, 8 runs (cell with vacuum): from 42 s (28 atoms, 9 k-points, 6 steps) to 5.4 min (84 atoms, 6 k-points, 6 steps) on 16 vCPUs, summing to 22 min.", "r²SCAN+rVV10 single point with band energies, 4 runs (cell with vacuum): from 80 s (42 atoms, 9 k-points, bands at 14 k-points) to 9.0 min (84 atoms, 6 k-points, bands at 10 k-points) on 16 vCPUs, summing to 20 min.", "r²SCAN+rVV10 single point with band energies, 2 runs (14 atoms, bands at 1 k-point): 23 s (32 k-points) and 34 s (3×3×3 k-mesh) on 4 vCPUs (Intel Xeon).", "HSE06 single point with band energies (14 atoms, 3×3×3 k-mesh, bands at 5 k-points): 34 s on 16 vCPUs (AMD EPYC).", "HSE06 single point, 4 runs (cell with vacuum): from 76 s (28 atoms, 4 k-points) to 6.8 min (56 atoms, 2 k-points) on 16 vCPUs, summing to 13 min.", "Together these used 30 vCPU-hours.", "These runs were for 9 cuts of its faces together."]}}